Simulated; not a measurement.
{"formula": "Ba2MgAu3Ga4", "space_group": "P-4m2", "property": "optical response and colour of a metal", "method": {"name": "r²SCAN", "program": "dft", "known_error": "In our tests on 21 metals, its reflectance near 633 nm missed the measured one by 4 percentage points in the median, but by 19 to 28 in copper, TiN and AuAl₂, and in an earlier test by 38 in VN."}, "notes": ["The spectrum is that of independent particles, without local fields or spin–orbit coupling. The free electrons' damping isn't calculated, but taken as 0.1 eV. The transitions between bands are smeared by 0.1 eV, and their lifetimes, which would smooth peaks and dips, are left out.", "A reflectance is a flat surface's at normal incidence, and the colour is that of its mirror reflection in daylight. They and ε are means over polarisations. The film is free-standing and has that mean ε, and the sunlight is AM1.5G. The sphere is far smaller than the wavelength, and a value for a range is a mean over photon energy.", "r²SCAN puts the filled d bands of Au too high, so any transitions from them begin too low, in a true metal by some tenths of an eV.", "The lowest plasmon is taken as the first energy at which ε₁ rises through zero with an ε₂ under 2, or under 5 if that zero is sharp. The strongest peak of energy loss can lie far higher. Over 8 eV ε₁ often grazes zero, so the plasmon can be many eV wide, and another zero could have counted. Its energy hasn't been tested against measurement."], "values": {"unscreened_plasma_energy_of_free_electrons_eV": 4.39, "least_unscreened_plasma_energy_over_polarisations_eV": 3.7, "polarisation_of_plasmon_and_onset": "across c", "lowest_plasmon_eV": 10.98, "interband_onset_eV": null, "reflectance_percent": {"450 nm": 50, "550 nm": 55, "633 nm": 61, "650 nm": 61}, "permittivity_at_633_nm": {"ε1": -7.1, "ε2": 16}, "interband_ε2": {"0.5 eV": 64, "0.75 eV": 32, "1 eV": 24, "1.25 eV": 21, "1.5 eV": 21, "2 eV": 16, "3 eV": 9.3, "5 eV": 5.9}, "plasmonic_quality_−ε1/ε2_at_633_nm": 0.43, "colour_CIELAB": {"L*": 80, "a*": 3, "b*": 5, "C*": 6}, "sunlight_absorbed_by_an_opaque_piece_percent": 38, "daylight_through_a_10_nm_film_percent": 32, "width_of_hyperbolic_range_eV": 0.0, "absorption_of_a_small_sphere_in_water_um2_per_um3": {"400 to 700 nm": 23, "700 to 1350 nm": 6.1}, "mean_interband_ε2_from_800_to_2500_nm": 28}, "structure": {"cell": {"a": 4.602, "c": 10.991}, "sites": [["Ba", "2g", 0, 0.5, 0.2568], ["Mg", "1a", 0, 0, 0], ["Au", "1b", 0.5, 0.5, 0], ["Au", "2g", 0, 0.5, 0.6213], ["Ga", "1c", 0.5, 0.5, 0.5], ["Ga", "1d", 0, 0, 0.5], ["Ga", "2g", 0, 0.5, 0.8642]], "relaxed_in": "r²SCAN", "starting_structure": "a calculated one from the Alexandria database"}, "ground_state": {"method": "r²SCAN", "program": "dft", "energy_above_hull_meV_per_atom": 80, "magnetic_order": "none"}, "notes_on_the_results": {"notes": ["The free electrons' plasma energy is 4.39 eV (4.7 across c and 3.7 along c). The plasmon is given for light polarised across c, where the crystal conducts best. With the transitions between bands, the lowest plasmon lies at 10.98 eV, where that polarisation's ε₁ rises through zero and ε₂, with the free electrons' part, is 1.1.", "For light polarised across c, the ε₂ of the transitions between bands is already over 1 at 0.3 eV, the lowest energy that is looked at, so no onset is given. A clear window, in which it stays under 1 just above the plasmon, is looked for only where the plasmon lies under 5 eV.", "At 633 nm, depending on the polarisation, it reflects 59% across c and 63% along c, a contrast of 4 points.", "The absorption of a small sphere of it in water has no strong, clear peak between 0.5 and 5 eV, but rises to 75 μm² per μm³ by 5 eV. The sphere's plasmon needs ε₁ near −3.5 and a small ε₂.", "From 3.47 eV to 3.65 eV, ε₁ is negative for one polarisation and positive for another. But to count as hyperbolic it has to be larger in size than ε₂ in both, and no such range is 0.05 eV wide. Within that stretch it comes nearest at 3.56 eV, where ε is −2.8 + 7.3i across c and 0.89 + 8.4i along c."]}, "run_times": {"this_property": ["r²SCAN single point with independent-particle optics (10 atoms, 256 k-points, 128-point k-mesh for the optics, 149 bands, k·p interpolation between the k-points): 2.1 min on 4 vCPUs (AMD EPYC)."]}}